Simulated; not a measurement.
{"formula": "Mg3CdPo4", "space_group": "P-43m", "property": "relaxed structure and formation energy", "method": {"name": "r²SCAN+rVV10", "program": "our DFT code", "known_error": "On compounds with a large volume per atom in our tests, it missed measured formation enthalpies by 0.06 eV per atom and volumes by 1.7% on average."}, "notes": ["A learned potential took the relaxation's first steps, and DFT finished it. No distortion of lower symmetry was looked for, except any that an order of spins or orbitals brings, so the crystal may be unstable against one.", "The values with spin–orbit coupling rest on a further run, with no atom moved. All the others leave it out. In our tests on six compounds, our DFT code and VASP differed by 0.01 eV per atom on average in the coupling's effect on the formation energy.", "The hull is built from a list of measured and predicted phases of these elements, in the same method. Most of those were relaxed by a learned potential and then loosely by DFT, which in a few left the potential's cell as it was.", "Without spin–orbit coupling, which lowers free atoms of Tl, Pb, Bi and Po, the cohesive energy is too high.", "The density takes Po's mass number as 209.", "Our list of phases has no other structure of this formula, so none was compared.", "Nearly all the compounds of Po from which the hull is built are copies of like elements' compounds, so a missing competing phase is likelier than usual.", "Polonium has no stable isotope, so this crystal is radioactive.", "Its two gaps alone don't show whether spin–orbit coupling has inverted the bands.", "Without spin–orbit coupling, the gap in r²SCAN+rVV10 of a compound of Pb, Bi or Po can be far wider than the real one, as it is in PbTe and Bi₂Te₃.", "With spin–orbit coupling a gap in r²SCAN+rVV10 is usually too narrow, unless the bands are inverted, so it needn't be nearer the real one than the gap without."], "structure": {"cell": {"a": 6.646}, "sites": [["Mg", "3c", 0, 0.5, 0.5], ["Cd", "1a", 0, 0, 0], ["Po", "4e", 0.2528, 0.2528, 0.2528]], "relaxed_in": "r²SCAN+rVV10", "before_relaxation": {"source": "a guess, made by putting other elements into another crystal's structure, with its cell estimated from like compounds, by learned potentials and a fit to DFT's volumes", "space_group": "P-43m", "cell": {"a": 6.683}, "sites": [["Mg", "3c", 0, 0.5, 0.5], ["Cd", "1a", 0, 0, 0], ["Po", "4e", 0.2522, 0.2522, 0.2522]]}}, "values": {"formation_energy_eV_per_atom": -0.623, "energy_above_hull_meV_per_atom": 3, "cohesive_energy_eV_per_atom": 2.69, "band_gap_eV": 1.22, "gap_is_direct": true, "least_direct_gap_eV": 1.22, "density_g_per_cm3": 5.78, "volume_Å3_per_atom": 36.69, "magnetic_order": "none", "formation_energy_with_spin_orbit_eV_per_atom": -0.518, "band_gap_with_spin_orbit_eV": 0.51, "least_direct_gap_with_spin_orbit_eV": 0.51, "dimensions_of_bonding": 3, "is_polar": false, "nearest_neighbours_Å": {"Mg–Po": 2.87, "Cd–Po": 2.91}, "neighbours": {"Mg": "4 Po at 2.87 Å [tetrahedron]", "Cd": "4 Po at 2.91 Å [tetrahedron]", "Po": "3 Mg at 2.87 Å and 1 Cd at 2.91 Å"}, "lowest_mixture_of_other_formulas": [{"formula": "MgPo", "space_group": "P6_3mc", "share_of_atoms": 0.75, "formation_energy_eV_per_atom": -0.733, "structure_is_by_analogy": true}, {"formula": "CdPo", "space_group": "F-43m", "share_of_atoms": 0.25, "formation_energy_eV_per_atom": -0.304}], "energy_above_that_mixture_meV_per_atom": 3}, "notes_on_the_results": {"notes": ["The formation energy is relative to hcp Mg, hcp Cd and simple cubic Po.", "The relaxed crystal is itself among the listed phases, one built by analogy with a form of Mg₃CdTe₄.", "No moments survive from a start with parallel spins.", "The band gap is direct, at Γ."]}, "run_times": {"relaxation_and_ground_state": ["The learned potential PET-MAD, first guess at the structure, which DFT may not use (8 atoms): 15 s on 4 vCPUs (AMD EPYC).", "Our DFT code, r²SCAN+rVV10 single point, 2 runs (8 atoms): 13 s (3×3×3 k-mesh) and 20 s (32 k-points, spin-polarised) on 4 vCPUs.", "Our DFT code, r²SCAN+rVV10 relaxation, 2 runs (8 atoms): 46 s (128 k-points, 2 steps) and 95 s (32 k-points, 8 steps) on 4 vCPUs (Intel Xeon).", "Our DFT code, r²SCAN+rVV10 single point with band energies, 2 runs (8 atoms, 32 k-points): 9 s (bands at 2 k-points) and 15 s (bands at 19 k-points) on 4 vCPUs (AMD EPYC).", "Our DFT code, r²SCAN+rVV10+SOC single point with band energies (8 atoms, 3×3×3 k-mesh, bands at 7 k-points): 64 s on 4 vCPUs (AMD EPYC).", "Our DFT code, r²SCAN+rVV10+SOC single point with band energies (8 atoms, 3×3×3 k-mesh, with a search for the band edges over many further k-points): 73 s on 16 vCPUs (AMD EPYC).", "Together these used 38 vCPU-minutes."]}}